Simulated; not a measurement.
{"formula": "Al4SiC4", "space_group": "P6_3mc", "property": "elastic stiffness", "method": {"name": "r²SCAN, from the stresses under strains of about 1% with the atoms relaxed, at 0 K", "program": "dft", "known_error": "In our tests of r²SCAN on semiconductors and insulators without moments, the bulk modulus was typically 6% from the measured one (167 crystals), and the shear modulus 4%, mostly too high (57)."}, "notes": ["The constants are the independent ones, in Voigt's notation, with x along a and y in the plane of a and b.", "The first three moduli are a polycrystal's, as Hill's means of Reuss's and Voigt's bounds, and they give the sound speeds and the Debye temperature. The hydrostatic bulk modulus is a single crystal's, in the limit of zero pressure. The minimum conductivity is Cahill's estimate of what vibrations alone would carry in the same solid fully disordered, at high temperature, and isn't the crystal's.", "An elastically stable crystal can still have unstable vibrations.", "The remaining notes are on the crystal's structure and ground state.", "The gap in r²SCAN is typically 20 to 30% too narrow, by our tests."], "caution": "The crystal's structure or ground state is in some doubt; see the notes after the results.", "structure": {"cell": {"a": 3.276, "c": 21.687}, "sites": [["Al", "2a", 0, 0, 0], ["Al", "2b", "1/3", "2/3", 0.0849], ["Al", "2b", "1/3", "2/3", 0.3035], ["Al", "2b", "1/3", "2/3", 0.8956], ["Si", "2a", 0, 0, 0.1858], ["C", "2a", 0, 0, 0.1], ["C", "2a", 0, 0, 0.3488], ["C", "2b", "1/3", "2/3", 0.2132], ["C", "2b", "1/3", "2/3", 0.9836]], "relaxed_in": "r²SCAN", "starting_structure": "a measured one from the Crystallography Open Database"}, "values": {"bulk_modulus_GPa": 180, "shear_modulus_GPa": 136, "young_modulus_GPa": 325, "poisson_ratio": 0.2, "elastically_stable": true, "elastic_constants_GPa": {"C11": 382, "C12": 120, "C13": 53.6, "C33": 403, "C44": 121}, "density_g_per_cm3": 3.03, "hydrostatic_bulk_modulus_GPa": 180, "bulk_modulus_bounds_GPa": [180, 180], "shear_modulus_bounds_GPa": [134, 137], "universal_anisotropy_index": 0.12, "bulk_over_shear_modulus": 1.33, "young_moduli_along_x_y_z_GPa": [341, 341, 392], "linear_compressibilities_along_x_y_z_per_TPa": [1.78, 1.78, 2.01], "longitudinal_sound_speed_km_per_s": 10.9, "transverse_sound_speed_km_per_s": 6.69, "mean_sound_speed_km_per_s": 7.38, "debye_temperature_K": 982, "minimum_lattice_thermal_conductivity_W_per_m_K": 2.7}, "measured": ["The measured bulk modulus is 182 ± 10 GPa, with its pressure derivative fixed at 4, at room temperature, by x-ray diffraction under pressure, on a powder (Solozhenko and Kurakevych, Solid State Communications, 2005).", "The measured hardness is 10.6 GPa, a Vickers hardness (quoted by Li et al., RSC Advances, 2016).", "Crystals usually soften as they warm, so a modulus that is measured at room temperature tends to lie below the true one at 0 K.", "A hardness depends on the load, and on the sample's defects and grain size.", "Measured: bulk modulus 182 GPa (powder, 295 K, energy-dispersive synchrotron X-ray diffraction to 6 GPa).", "Measured: density 3.03 g/cm³ (hexagonal)."], "ground_state": {"method": "r²SCAN", "program": "dft", "energy_above_hull_meV_per_atom": 51, "magnetic_order": "none"}, "notes_on_the_results": {"notes": ["The remaining notes are on the crystal's structure and ground state.", "Learned potentials relaxed some other structures of this formula and put them higher, and DFT didn't calculate them, so one may still be lower."]}, "run_times": {"this_property": ["r²SCAN relaxation in a fixed cell for the elastic constants, 5 runs (18 atoms, 162 k-points): from 9 s (2 steps) to 44 s (6 steps) on 16 vCPUs, summing to 2.3 min."]}}